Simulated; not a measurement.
{"material": "YPtP", "space_group": "P-6m2 (187)", "method": "Plane-wave PAW DFT in our DFT code, on a perfect, fully ordered crystal, which may really be disordered, or stable only at another pressure or temperature. The main method, r²SCAN, relaxed it at 0 K within its space group, and searched its primitive cell for a lower electronic or magnetic state. Its Fermi surface is in r²SCAN, PBEsol, LAK (the meta-GGA of Lebeda, Aschebrock and Kümmel), HSE06 and r²SCAN with spin–orbit coupling, all from that structure and any moments, with no further search. Spin–orbit coupling is left out unless it's named. The interpolated bands were cut into sheets at a row of energies, for a thermal mean at 295 K, and Chambers's formula was summed over the electrons' semiclassical orbits on them, without magnetic breakdown. Except in any section on phonons, the scattering isn't calculated. Every state is assumed to have either the same mean free path λ or the same relaxation time, whose size then cancels from the weak-field Hall coefficient.", "definitions": "The Hall tensor R is that of E = (R B) × J, and is negative for electrons. Its mean is a third of its trace. The Hall density is 1/|eR|, from that mean, and counts the carriers only for a single round pocket. ρλ is the resistivity times an equal path, and its mean is that of the mean conductivity. The Hall mobility is the size of the mean R over the mean resistivity, so in an anisotropic metal it mixes directions. It's left out where the anisotropy is extreme, or puts it above the mobility for every choice of axes. The ballistic conductance is per area of the named plane. x lies along a, y in the plane of a and b, and z at right angles to both.", "tests": "Our tests, as shares of a Hall tensor's largest component (or of 0.5e-10 m³/C, if that is more), for assumed scattering: in the main method, finer meshes and sheets moved about 4,000 metals' tensors at 0 K by a median 0.3%, about one in 100 by over 10%, and the worst by 56%. Our own sum over the triangles stands in for the orbits where the usual sheets failed, where ρλ differs over tenfold between directions, or where the tensors at 0 and 295 K lie very far apart. In PBEsol, VASP with BoltzTraP2 repeated 131 cells of up to 8 atoms within a median 2.5% for equal paths and 5% for equal times, though a tenth were over about 20% off, and the worst 73%. The finer settings moved the mean transverse magnetoresistance at 100 T nm by a median 0.3% of itself and up to 20%, where it's over 0.001%. HSE06's k-mesh is twice as coarse as the others', and neither it nor the phonons' meshes were tested.", "lab_check": "Our Hall coefficients missed their lab check, which was fixed beforehand for equal paths. In 15 nonmagnetic compounds at room temperature, two of them silicides and none an aluminide, the main method's differed from the measured ones by a median 59%, with one sign wrong, and 5 of 14 elements' signs were wrong too. For equal times the compounds' differed by 57%, with no sign wrong. With the phonons' own scattering they differed by 39%, with no sign wrong, in the 14 that gave a value. Most of the measurements are of films or were read off figures, and three doubtful ones were left out. Other studies of three of our worst misses, which we looked for only afterwards, differ from those used by up to tenfold and lie nearer to ours, so these figures may overstate our errors up to twofold.", "doubts": ["Some of these results are doubtful; see the notes after them."], "with_the_phonons'_scattering": {"method": "The linearised Boltzmann equation was solved at 295 K, at each functional's own 0 K lattice and without spin–orbit coupling, with harmonic phonons and their couplings from density-functional perturbation theory. It leaves out thermal expansion, anharmonicity, defects and all other scattering. The mean free path is ρλ over the resistivity, averaged over three axes.", "by_method": {"r²SCAN": {"Hall_coefficient_1e-10_m3_C": {"field along a": -1.36, "field along c": 13.9, "mean": 3.72}, "resistivity_uohm_cm": {"along a": 29.0, "along c": 24.0, "mean": 27.1}, "mean_free_path_nm": 6.54, "Hall_mobility_cm2_V_s": 14.0, "cell_lengths_A": [4.101, 4.101, 3.92]}, "PBEsol": {"Hall_coefficient_1e-10_m3_C": {"field along a": -0.936, "field along c": 13.5, "mean": 3.89}, "resistivity_uohm_cm": {"along a": 31.9, "along c": 25.7, "mean": 29.5}, "mean_free_path_nm": 5.7, "Hall_mobility_cm2_V_s": 13.0, "cell_lengths_A": [4.082, 4.082, 3.856]}, "RPBE": {"Hall_coefficient_1e-10_m3_C": {"field along a": -1.26, "field along c": 14.1, "mean": 3.85}, "resistivity_uohm_cm": {"along a": 34.2, "along c": 27.1, "mean": 31.5}, "mean_free_path_nm": 5.72, "Hall_mobility_cm2_V_s": 12.0, "cell_lengths_A": [4.146, 4.146, 3.954]}}, "the_resistivity's_lab_check": "This method missed its lab check. At room temperature the main method differed from the measured phonon-limited resistivities of 10 compounds by a factor of 1.6 on average (7 too low). Studies of one compound can differ by 70%. It differed from 16 less certain values, most of which include defects' resistance, by a factor of 1.9 on average (15 too low)."}, "Hall_coefficient_at_295_K_for_assumed_scattering_1e-10_m3_C": {"r²SCAN": {"equal_mean_free_paths": {"field along a": -1.03, "field along c": 11.4, "mean": 3.12}, "equal_relaxation_times": {"field along a": 0.232, "field along c": 15.0, "mean": 5.17}}, "PBEsol": {"equal_mean_free_paths": {"field along a": -0.601, "field along c": 10.3, "mean": 3.04}, "equal_relaxation_times": {"field along a": 0.467, "field along c": 13.6, "mean": 4.86}}, "LAK": {"equal_mean_free_paths": {"field along a": -1.31, "field along c": 12.5, "mean": 3.28}, "equal_relaxation_times": {"field along a": 0.315, "field along c": 16.7, "mean": 5.78}}, "HSE06": {"equal_mean_free_paths": {"field along a": -1.34, "field along c": 13.0, "mean": 3.45}, "equal_relaxation_times": {"field along a": -0.027, "field along c": 16.2, "mean": 5.38}}, "r²SCAN with spin–orbit coupling": {"equal_mean_free_paths": {"field along a": -1.19, "field along c": 10.6, "mean": 2.75}, "equal_relaxation_times": {"field along a": -0.15, "field along c": 13.0, "mean": 4.22}}}, "its_mean_for_equal_paths": {"sign": "All 5 methods with a value have it positive, though they share that assumption.", "range_across_methods_1e-10_m3_C": 0.7, "as_percent_of_their_mean_size": 22.0}, "from_that_mean": {"r²SCAN": {"sign": "as of holes", "Hall_density_1e22_per_cm3": 2.0, "Hall_density_per_atom": 0.381, "Hall_mobility_for_each_nm_of_path_cm2_V_s": 1.76}, "PBEsol": {"sign": "as of holes", "Hall_density_1e22_per_cm3": 2.05, "Hall_density_per_atom": 0.39, "Hall_mobility_for_each_nm_of_path_cm2_V_s": 1.79}, "LAK": {"sign": "as of holes", "Hall_density_1e22_per_cm3": 1.9, "Hall_density_per_atom": 0.362, "Hall_mobility_for_each_nm_of_path_cm2_V_s": 1.76}, "HSE06": {"sign": "as of holes", "Hall_density_1e22_per_cm3": 1.81, "Hall_density_per_atom": 0.344, "Hall_mobility_for_each_nm_of_path_cm2_V_s": 1.87}, "r²SCAN with spin–orbit coupling": {"sign": "as of holes", "Hall_density_1e22_per_cm3": 2.27, "Hall_density_per_atom": 0.432, "Hall_mobility_for_each_nm_of_path_cm2_V_s": 1.58}}, "by_band_in_r²SCAN_for_equal_paths": {"about": "The bands near the Fermi level, upwards in energy, but for those with next to no part. Two that a screw axis sticks together on a face of the zone count as one.", "bands": [{"percent_of_the_conductivity": 13.1, "part_of_the_mean_Hall_coefficient_1e-10_m3_C": 1.57}, {"percent_of_the_conductivity": 41.5, "part_of_the_mean_Hall_coefficient_1e-10_m3_C": 3.19}, {"percent_of_the_conductivity": 45.4, "part_of_the_mean_Hall_coefficient_1e-10_m3_C": -1.64}]}, "magnetoresistance": {"about": "The rise of the resistivity in a field, in % and to no finer than 0.001, for equal paths. It depends only on the field times the path. A mean is over fields and currents along x, y and z. These values have no lab check.", "transverse_mean": {"r²SCAN": {"100 T nm": 0.23, "1000 T nm": 12.0}, "PBEsol": {"100 T nm": 0.24, "1000 T nm": 12.0}, "LAK": {"100 T nm": 0.24, "1000 T nm": 13.0}, "HSE06": {"100 T nm": 0.26, "1000 T nm": 12.0}, "r²SCAN with spin–orbit coupling": {"100 T nm": 0.92, "1000 T nm": 17.0}}, "longitudinal_mean": {"r²SCAN": {"100 T nm": 0.037, "1000 T nm": 2.2}, "PBEsol": {"100 T nm": 0.037, "1000 T nm": 2.2}, "LAK": {"100 T nm": 0.039, "1000 T nm": 2.3}, "HSE06": {"100 T nm": 0.035, "1000 T nm": 2.3}, "r²SCAN with spin–orbit coupling": {"100 T nm": 0.077, "1000 T nm": 2.9}}, "in_r²SCAN_at_100_T_nm": {"field along x": {"current along x": 0.051, "current along y": 0.2, "current along z": 0.2}, "field along y": {"current along x": 0.2, "current along y": 0.051, "current along z": 0.2}, "field along z": {"current along x": 0.29, "current along y": 0.29, "current along z": 0.007}}}, "Fermi_surface": {"r²SCAN": {"rho_lambda_1e-16_ohm_m2": {"along a": 18.7, "along c": 16.2, "mean": 17.8}, "mean_speed_1e5_m_s": 6.49, "ballistic_conductance_1e15_S_m2": {"(0001)": 0.402, "(10-10)": 0.389, "(11-20)": 0.386, "(10-11)": 0.444}}, "PBEsol": {"rho_lambda_1e-16_ohm_m2": {"along a": 18.2, "along c": 15.2, "mean": 17.0}, "mean_speed_1e5_m_s": 6.2, "ballistic_conductance_1e15_S_m2": {"(0001)": 0.429, "(10-10)": 0.403, "(11-20)": 0.399, "(10-11)": 0.464}}, "LAK": {"rho_lambda_1e-16_ohm_m2": {"along a": 19.7, "along c": 16.8, "mean": 18.6}, "mean_speed_1e5_m_s": 6.41, "ballistic_conductance_1e15_S_m2": {"(0001)": 0.39, "(10-10)": 0.37, "(11-20)": 0.366, "(10-11)": 0.425}}, "HSE06": {"rho_lambda_1e-16_ohm_m2": {"along a": 19.5, "along c": 16.7, "mean": 18.4}, "mean_speed_1e5_m_s": 7.26, "ballistic_conductance_1e15_S_m2": {"(0001)": 0.395, "(10-10)": 0.374, "(11-20)": 0.37, "(10-11)": 0.429}}, "r²SCAN with spin–orbit coupling": {"rho_lambda_1e-16_ohm_m2": {"along a": 17.9, "along c": 16.6, "mean": 17.4}, "mean_speed_1e5_m_s": 6.44, "ballistic_conductance_1e15_S_m2": {"(0001)": 0.393, "(10-10)": 0.404, "(11-20)": 0.402, "(10-11)": 0.45}}}, "at_0_K": {"Hall_coefficient_1e-10_m3_C": {"r²SCAN": {"equal_mean_free_paths": {"field along a": -1.04, "field along c": 11.4, "mean": 3.1}, "equal_relaxation_times": {"field along a": 0.227, "field along c": 15.0, "mean": 5.17}}}, "largest_change_of_a_component_with_finer_meshes_and_sheets_in_r²SCAN": {"equal_mean_free_paths": {"1e-10_m3_C": 0.003, "percent_of_the_largest_component": 0.0}, "equal_relaxation_times": {"1e-10_m3_C": 0.005, "percent_of_the_largest_component": 0.0}}}, "copper_calculated_likewise": {"Hall_coefficient_at_295_K_1e-10_m3_C": {"with_the_phonons'_scattering": {"r²SCAN": -0.399, "PBEsol": -0.389, "RPBE": -0.477}, "equal_mean_free_paths": {"r²SCAN": -0.357, "PBEsol": -0.358, "LAK": -0.35, "HSE06": -0.375}, "equal_relaxation_times": {"r²SCAN": -0.452, "PBEsol": -0.453, "LAK": -0.444, "HSE06": -0.472}}, "transverse_magnetoresistance_at_100_T_nm_percent": {"r²SCAN": 0.027, "PBEsol": 0.027, "LAK": 0.027, "HSE06": 0.028}}, "structure_in_r²SCAN": {"conventional_cell": {"lengths_A": [4.1009, 4.1009, 3.9195], "angles_deg": [90.0, 90.0, 120.0]}, "primitive_vectors_A": [[4.1009, 0.0, 0.0], [-2.0504, 3.5515, 0.0], [0.0, 0.0, 3.9195]], "fractional_sites": [["Y", 0.0, 0.0, 0.0], ["Pt", 0.3333, 0.6667, 0.5], ["P", 0.6667, 0.3333, 0.5]]}, "notes_on_the_results": {"doubts": ["For a field along at least one axis, the Hall coefficient's sign depends on the scattering."]}, "run_times": ["r²SCAN relaxation of the crystal, with a search for lower electronic states, in our DFT code (3 atoms): 87 s on 32 vCPUs (Intel Xeon).", "r²SCAN Fermi sheets at 295 K, with their orbits in a magnetic field, in our DFT code (3 atoms): 19 s on 16 vCPUs (AMD EPYC).", "r²SCAN Fermi sheets at 0 K, with their orbits in a magnetic field, in our DFT code, 2 runs (3 atoms): 8 to 15 s each on 16 vCPUs (AMD EPYC).", "PBEsol Fermi sheets at 295 K, with their orbits in a magnetic field, in our DFT code (3 atoms): 24 s on 16 vCPUs (AMD EPYC).", "LAK Fermi sheets at 295 K, with their orbits in a magnetic field, in our DFT code (3 atoms): 28 s on 16 vCPUs (Intel Xeon).", "HSE06 Fermi sheets at 295 K, with their orbits in a magnetic field, in our DFT code (3 atoms): 20 s on 16 vCPUs (AMD EPYC).", "r²SCAN with spin–orbit coupling Fermi sheets at 295 K, with their orbits in a magnetic field, in our DFT code (3 atoms): 124 s on 16 vCPUs (AMD EPYC).", "r²SCAN phonons and their Hall coefficient, in our DFT code (3 atoms): 305 s on 32 vCPUs (AMD EPYC).", "PBEsol relaxation of the crystal, with a search for lower electronic states, in our DFT code (3 atoms): 21 s on 32 vCPUs (AMD EPYC).", "PBEsol phonons and their Hall coefficient, in our DFT code (3 atoms): 198 s on 32 vCPUs (AMD EPYC).", "RPBE relaxation of the crystal, with a search for lower electronic states, in our DFT code (3 atoms): 23 s on 32 vCPUs (AMD EPYC).", "RPBE phonons and their Hall coefficient, in our DFT code (3 atoms): 175 s on 32 vCPUs (AMD EPYC)."]}